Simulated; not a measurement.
{"formula": "Mg2AgGe", "space_group": "P4/mmm", "property": "Bader charges", "method": {"name": "r²SCAN, with Bader's analysis of the density", "program": "our DFT code", "known_error": "In our tests on over 100 crystals, our DFT code's and VASP's mean charges of an element differed by 0.01 e in the median, and by about 0.3 e at most, in perchlorates, where our DFT code's match a calculation with all the electrons."}, "notes": ["A Bader charge is not an oxidation state: in a salt it's usually smaller, and in an alloy it also counts how the atoms share the space.", "Our own script averages the atoms' charges, and gives any maximum of the density on a bond between two like atoms of a non-metal or metalloid to those atoms.", "Electrons between the atoms, as in an electride, count as an atom's unless the density has a maximum there."], "structure": {"cell": {"a": 3.359, "c": 6.551}, "sites": [["Mg", "2g", 0, 0, 0.2475], ["Ag", "1c", 0.5, 0.5, 0], ["Ge", "1d", 0.5, 0.5, 0.5]], "relaxed_in": "r²SCAN", "starting_structure": "a calculated one from the Alexandria database"}, "values": {"mean_charges_e": {"Mg": 1.57, "Ag": -1.54, "Ge": -1.61}, "mean_basin_volumes_Å3": {"Mg": 6.3, "Ag": 30.1, "Ge": 31.2}}, "ground_state": {"method": "r²SCAN", "program": "our DFT code", "energy_above_hull_meV_per_atom": 149, "magnetic_order": "none"}, "run_times": {"this_property": ["Our DFT code, r²SCAN single point with Bader charges (4 atoms, 2,744 k-points): 14 s on 4 vCPUs (AMD EPYC)."]}}